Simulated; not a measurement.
{"formula": "Y2Pt6Al", "space_group": "C2/m", "property": "surface energy and work function", "of": {"face": "(1 1 0)", "termination": "Pt, with Y at 0.18 Å beneath it as cut"}, "method": {"name": "r²SCAN on a slab", "program": "dft", "known_error": "In our r²SCAN tests, work functions were 0.2 eV too low on average and up to 0.7 (37 faces of 16 crystals), and five elements' mean surface energies within 21% of measurement; compounds' are untested."}, "notes": ["The surface stress is rough: in our test on one face of a metal, it went from 0.8 to 1.9 N/m with the mesh and the thickness.", "The cut breaks 23.6 Y–Pt (2.96 to 3.69 Å), 14.8 Pt–Pt (2.71 to 2.85 Å), 5.9 Y–Al (3.32 Å) and 5.9 Y–Y (3.61 to 3.62 Å) bonds per nm², for the two new faces together.", "The slab is bare and stoichiometric. A learned potential (PET-OMat) chose its cut and starting positions, from which r²SCAN relaxed it. A reconstruction may have been missed, and no other thickness was tried.", "The values leave out spin–orbit coupling."], "structure": {"cell": {"a": 9.598, "b": 5.577, "c": 6.238, "beta": 104.15}, "sites": [["Y", "4i", 0.3546, 0, 0.1374], ["Pt", "4i", 0.12, 0, 0.6924], ["Pt", "8j", 0.1337, 0.2574, 0.3079], ["Al", "2a", 0, 0, 0]], "relaxed_in": "r²SCAN", "starting_structure": "a calculated one from the Alexandria database", "slab": {"atoms": 27, "thickness_A": 14.4, "surface_cell": {"a": 5.55, "b": 6.24, "gamma": 102.2}}}, "values": {"surface_energy_J_per_m2": 1.83, "work_function_eV": 3.73, "tensile_surface_stress_averaged_over_directions_N_per_m": 1.4, "outer_atoms_move_out_from_slab_middle_A": {"Pt": -0.08}}, "ground_state": {"method": "r²SCAN", "program": "dft", "energy_above_hull_meV_per_atom": 0, "magnetic_order": "none"}, "run_times": {"this_property": ["The learned potential PET-OMat, first guess at the structure, which DFT may not use (9 atoms): 12 s on 4 vCPUs (AMD EPYC).", "The learned potential PET-OMat, screening and relaxations of candidate slabs, 3 runs (at most 112 atoms): from 33 s (1 face) to 2.2 min (14 faces) on 16 vCPUs, summing to 3.4 min.", "r²SCAN relaxation in a fixed cell, 3 runs (27 atoms, cell with vacuum): from 31 s (42 k-points, 4 steps) to 62 s (42 k-points, 5 steps) on 16 vCPUs (Intel Xeon), summing to 2.3 min.", "r²SCAN single point, 6 runs: from 24 s (9 atoms, 1,100 k-points) to 84 s (27 atoms, 90 k-points, cell with vacuum) on 16 vCPUs (Intel Xeon), summing to 5.8 min.", "Together these used 3.1 vCPU-hours.", "These runs were for 3 cuts of its faces together."]}}